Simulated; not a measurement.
{"formula": "BaMn2Ru4O11", "space_group": "C2/c", "property": "magnetic moments under pressure", "method": {"name": "r²SCAN+U (U = 1.7 eV on Mn), from cells of slightly less and more volume with the shape and atoms relaxed, at 0 K", "program": "dft", "known_error": "In our tests of r²SCAN on three strongly magnetic metals, the net moment's fall with pressure was within 12% of the measured one in two of them, but three times too small in YFe₂, and in 29 crystals whose d ln m/d ln V was 1 or more, another meta-GGA found no magnetic order in half, and typically differed by a factor of two in the rest."}, "notes": ["The remaining notes are on the crystal's structure and ground state.", "r²SCAN+U can choose the wrong magnetic order, or give one to a crystal that really has none."], "caution": "The crystal's structure or ground state is in some doubt; see the notes after the results.", "values": {"log_moment_slope_with_log_volume": 0.94, "hydrostatic_bulk_modulus_GPa": 158}, "structure": {"cell": {"a": 5.977, "b": 10.226, "c": 13.542, "beta": 89.6}, "sites": [["Ba", "4e", 0, 0.8341, 0.25], ["Mn", "4c", 0.25, 0.25, 0], ["Mn", "4e", 0, 0.1671, 0.25], ["Ru", "4a", 0, 0, 0], ["Ru", "4d", 0.25, 0.25, 0.5], ["Ru", "8f", 0.0027, 0.4981, 0.6488], ["O", "4e", 0, 0.3569, 0.25], ["O", "8f", 0.0006, 0.3288, 0.5813], ["O", "8f", -0.0024, 0.1688, 0.4192], ["O", "8f", 0.2159, 0.4252, 0.7511], ["O", "8f", 0.2444, 0.0835, 0.9189], ["O", "8f", 0.2542, 0.4158, 0.4198]], "relaxed_in": "r²SCAN+U (U = 1.7 eV on Mn)", "starting_structure": "a calculated one from the Materials Project"}, "ground_state": {"method": "r²SCAN+U", "program": "dft", "energy_above_hull_meV_per_atom": 4, "magnetic_order": "ferrimagnetic", "kind_of_order_is_decided_in_this_method": false}, "notes_on_the_results": {"notes": ["With 2% less and more volume (steps of 0.02 in ln V), and the shape and atoms relaxed, in the same magnetic order, the pressure changes by +3.29 and −3.05 GPa, which is a bulk modulus of 158 GPa. Each 1% of volume changes a by 0.20%, b by 0.28% and c by 0.52%, and the angles too.", "The integral of the spin density's size, which is 0.85 μB per atom, changes by −2.00% when squeezed and by +1.75% when stretched, so d ln m/d ln V is 0.94. The net moment doesn't change.", "The remaining notes are on the crystal's structure and ground state.", "The crystal comes out as a metal with its U, which suits insulators: a U favours moments, and an order of charges or orbitals that would open a gap can be missed.", "The ground state leaves out spin–orbit coupling, which is strong on Ru, and can change or remove the moments, and with them the order and any gap."]}, "run_times": {"this_property": ["r²SCAN+U relaxation in a fixed cell, 7 runs (36 atoms, 252 k-points, spin-polarised): from 2.1 min (3 steps) to 8.3 min (6 steps) on 16 vCPUs, summing to 36 min."]}}